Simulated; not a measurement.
{"formula": "PbEu(OH)2Br2", "space_group": "Cm", "property": "effective masses", "method": {"name": "r²SCAN without spin–orbit coupling or phonons, as the bare bands' conductivity masses, averaged over each edge's carriers at 300 K", "program": "The DFT code and BoltzTraP2 26.3.1", "known_error": "We have no test on magnets or on bands as narrow as its holes', whose masses depend strongly on the functional, and whose real carriers often hop as small polarons."}, "notes": ["A carrier's mass is the harmonic mean over directions.", "The distance to the next band is the least at one k-point, among the states within 0.1 eV of the edge.", "A density-of-states mass is that of one band with both spins which would hold as many carriers.", "The moments are held in their order, which a real crystal may have lost at 300 K. Another order, even of nearly the same energy, can halve or double a heavy mass.", "Values are capped at 50 mₑ. A heavier mass is only rough, and the interpolation's noise can make it far too light.", "r²SCAN puts europium's filled 4f states too high, so the holes here may be theirs where a real crystal's aren't.", "Coordinates of k are in the reciprocal axes of the conventional cell.", "The remaining notes are on the crystal's structure and ground state.", "r²SCAN can make the volume of a compound of divalent Eu 5% too small.", "r²SCAN puts europium's filled 4f states too high, so the real gap may be much wider than r²SCAN's.", "With spin–orbit coupling a gap in r²SCAN is usually too narrow, so it needn't be nearer the real one than the gap without.", "r²SCAN can choose the wrong magnetic order, or give one to a crystal that really has none."], "caution": "Some of these results are doubtful; see the notes after them.", "structure": {"cell": {"a": 11.528, "b": 4.058, "c": 7.467, "beta": 118.53}, "sites": [["Pb", "2a", 0, 0, 0], ["Eu", "2a", 0.3469, 0, 0.4918], ["O", "2a", 0.3797, 0, 0.8469], ["O", "2a", 0.9731, 0, 0.6672], ["H", "2a", 0.0547, 0, 0.6601], ["H", "2a", 0.3071, 0, 0.8773], ["Br", "2a", 0.6197, 0, 0.4571], ["Br", "2a", 0.7632, 0, 0.1065]], "relaxed_in": "r²SCAN", "starting_structure": "a calculated one from the Open Quantum Materials Database"}, "values": {"electron_mass_mₑ": 0.78, "electron_masses_by_direction_mₑ": {"along a": 0.45, "along b": 0.65, "normal to the ab plane": 15}, "electron_density_of_states_mass_mₑ": 1.3, "effective_density_of_conduction_states_at_300_K_per_cm3": 3.6e+19, "conduction_bottom_at": "near k = (0.96, 0, −0.29)", "distance_to_the_next_conduction_band_of_its_spin_eV": 0.99, "distance_to_the_conduction_bottom_of_the_other_spin_eV": 0.04, "hole_mass_mₑ": "over 50", "hole_masses_by_direction_mₑ": {"along b": 44, "at 2° from a": "over 50", "at 2° from the normal to the ab plane": "over 50"}, "hole_density_of_states_mass_mₑ": 27, "effective_density_of_valence_states_at_300_K_per_cm3": 3.5e+21, "valence_top_at": "near k = (1.01, 0.28, −0.48)", "distance_to_the_next_valence_band_of_its_spin_eV": 0.0, "distance_to_the_valence_top_of_the_other_spin_eV": "over 3"}, "ground_state": {"method": "r²SCAN", "program": "dft", "energy_above_hull_meV_per_atom": 0, "magnetic_order": "ferromagnetic", "kind_of_order_is_decided_in_this_method": false}, "notes_on_the_results": {"notes": ["Spin–orbit coupling, which is left out, takes much of r²SCAN's gap, so the real masses may be far from these, and even several times lighter.", "Holes, whose edge lies at a point near k = (1.01, 0.28, −0.48): 43.5 mₑ along b, 230 at 2° from a and 580 at 2° from the normal to the ab plane, with a harmonic mean of 100. Their density-of-states mass, that of one band with both spins which would hold as many carriers as all their valleys do, is 26.8 mₑ. At the edge's own wavevector, the next band of its spin lies 0.06 eV lower. Among the states within 0.1 eV of the edge, that vertical distance falls to zero. The other spin's edge lies about 3.60 eV lower.", "The gap of these bands, 0.11 eV, is well under HSE06's, 1.72, so their edges may be other states than the real ones, or have other shapes.", "The remaining notes are on the crystal's structure and ground state.", "Going by its formulas, the lowest mixture of competing phases holds more trivalent Eu than the crystal does. r²SCAN binds that ion too weakly, and so puts the crystal too low against that mixture.", "The magnetic order is undecided, since the lowest states are too close to rank with confidence."]}, "run_times": {"this_property": ["r²SCAN single point with band energies, 6 runs (8 atoms, 288 k-points, spin-polarised): from 13 s (bands at 2 k-points) to 30 s (bands at 320 k-points) on 16 vCPUs, summing to 2.1 min.", "BoltzTraP2, band interpolation and Boltzmann transport (8 atoms, 9 bands, 476 irreducible k-points): 14 s on 4 vCPUs (AMD EPYC).", "Together these used 35 vCPU-minutes."]}}